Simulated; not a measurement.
{"formula": "Zr2I3Cl3", "space_group": "Amm2", "property": "Bader charges", "method": {"name": "r²SCAN+rVV10, with Bader's analysis of the density", "program": "our DFT code", "known_error": "In our tests on over 100 crystals, our DFT code's and VASP's mean charges of an element differed by 0.01 e in the median, and by about 0.3 e at most, in perchlorates, where our DFT code's match a calculation with all the electrons."}, "notes": ["A Bader charge is not an oxidation state: in a salt it's usually smaller, and in an alloy it also counts how the atoms share the space.", "Our own script averages the atoms' charges, and gives any maximum of the density on a bond between two like atoms of a non-metal or metalloid to those atoms.", "The values leave out spin–orbit coupling."], "caution": "The crystal's structure or ground state is in some doubt; see the notes after the results.", "structure": {"cell": {"a": 6.266, "b": 12.108, "c": 7.12}, "sites": [["Zr", "4c", 0.2586, 0, 0], ["I", "2a", 0, 0, 0.3406], ["I", "4e", 0.5, 0.1814, 0.1481], ["Cl", "2b", 0.5, 0, 0.7101], ["Cl", "4d", 0, 0.139, 0.8456]], "relaxed_in": "r²SCAN+rVV10", "starting_structure": "a calculated one from the Open Quantum Materials Database"}, "values": {"mean_charges_e": {"Zr": 1.82, "I": -0.53, "Cl": -0.69}, "mean_basin_volumes_Å3": {"Zr": 14.2, "I": 47.2, "Cl": 32.6}}, "ground_state": {"method": "r²SCAN+rVV10", "program": "our DFT code", "energy_above_hull_meV_per_atom": 22, "magnetic_order": "none"}, "notes_on_the_results": {"notes": ["The remaining notes are on the crystal's structure and ground state.", "In r²SCAN+rVV10, a gap as narrow as this crystal's is often half the real one, or less."]}, "run_times": {"this_property": ["Our DFT code, r²SCAN+rVV10 single point with Bader charges (8 atoms, 126 k-points): 31 s on 4 vCPUs (Intel Xeon)."]}}